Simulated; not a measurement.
{"formula": "AgAlGeTe4", "space_group": "I-4", "property": "infrared spectrum", "method": {"name": "r²SCAN+rVV10, from the harmonic vibrations at Γ and the Born charges, with the response to a field in r²SCAN", "program": "dft", "known_error": "In our tests of r²SCAN on 200 measured infrared and Raman lines of 41 crystals, half of the frequencies were within 1.6% and nine in ten within 7%, soft ones worst, but no intensity was compared with a measurement."}, "notes": ["By symmetry, the optical modes are 3A, seen in Raman spectra alone; and 5B + 5E, seen in both Raman and infrared spectra.", "Only a few kinds of bond are examined in naming a mode's motion, so it may also stretch others.", "The lines are at their harmonic, transverse frequencies. Stability away from Γ wasn't calculated. Intensities are areas, averaged over directions and for a mole of the formula as it's written. A relative one has the largest as 100, and is null where symmetry forbids the line. Brackets give the direction of the field that is absorbed. Only the main shares of the kinetic energy are given.", "The values leave out spin–orbit coupling.", "The remaining notes are on the crystal's structure and ground state.", "r²SCAN+rVV10 puts Cu's and Ag's filled d levels too high, so such a compound's gap is typically 0.6 to 1.1 eV too narrow, and can close.", "With spin–orbit coupling a gap in r²SCAN+rVV10 is usually too narrow, so it needn't be nearer the real one than the gap without."], "values": {"infrared_active_lines": 10, "strongest_line_cm-1": 315, "its_intensity_km_per_mol": 518, "total_intensity_km_per_mol": 1172, "highest_polar_longitudinal_frequency_cm-1": 324, "lines": [{"frequency_cm-1": 45, "symmetry": "E (⊥ c)", "relative_intensity": 0, "raman_active": true, "kinetic_energy": "Te 62%, Ag 34%"}, {"frequency_cm-1": 63, "symmetry": "B (∥ c)", "relative_intensity": 1, "raman_active": true, "kinetic_energy": "Ag 48%, Te 37%"}, {"frequency_cm-1": 79, "symmetry": "E (⊥ c)", "relative_intensity": 1, "raman_active": true, "kinetic_energy": "Te 73%, Ge 18%"}, {"frequency_cm-1": 101, "symmetry": "B (∥ c)", "relative_intensity": 0, "raman_active": true, "kinetic_energy": "Te 89%"}, {"frequency_cm-1": 101, "symmetry": "A", "relative_intensity": null, "raman_active": true, "kinetic_energy": "Te 100%"}, {"frequency_cm-1": 125, "symmetry": "E (⊥ c)", "relative_intensity": 8, "raman_active": true, "kinetic_energy": "Te 53%, Ag 46%"}, {"frequency_cm-1": 130, "symmetry": "A", "relative_intensity": null, "raman_active": true, "kinetic_energy": "Te 100%"}, {"frequency_cm-1": 134, "symmetry": "B (∥ c)", "relative_intensity": 11, "raman_active": true, "kinetic_energy": "Te 62%, Ag 34%"}, {"frequency_cm-1": 144, "symmetry": "A", "relative_intensity": null, "raman_active": true, "kinetic_energy": "Te 100%"}, {"frequency_cm-1": 216, "symmetry": "E (⊥ c)", "relative_intensity": 35, "raman_active": true, "kinetic_energy": "Ge 70%, Te 30%", "motion": "stretches Ge–Te"}, {"frequency_cm-1": 227, "symmetry": "B (∥ c)", "relative_intensity": 43, "raman_active": true, "kinetic_energy": "Ge 60%, Te 31%", "motion": "stretches Ge–Te"}, {"frequency_cm-1": 265, "symmetry": "B (∥ c)", "relative_intensity": 26, "raman_active": true, "kinetic_energy": "Al 78%", "motion": "stretches Al–Te"}, {"frequency_cm-1": 315, "symmetry": "E (⊥ c)", "relative_intensity": 100, "raman_active": true, "kinetic_energy": "Al 88%", "motion": "stretches Al–Te"}]}, "structure": {"cell": {"a": 6.124, "c": 11.541}, "sites": [["Ag", "2a", 0, 0, 0], ["Al", "2c", 0, 0.5, 0.25], ["Ge", "2b", 0, 0, 0.5], ["Te", "8g", 0.2221, 0.2534, 0.6381]], "relaxed_in": "r²SCAN+rVV10", "starting_structure": "a calculated one, made by putting other elements into a structure from the Materials Project or the Crystallography Open Database and relaxing it with the learned potential PET-OMat"}, "ground_state": {"method": "r²SCAN+rVV10", "program": "dft", "energy_above_hull_meV_per_atom": 0, "magnetic_order": "none"}, "notes_on_the_results": {"notes": ["The Born charges, as means over directions and each element's atoms, are 0.95 for Ag, 2.45 for Al, 2.38 for Ge and −1.44 for Te. A line's dipole needn't follow from the mean Born charges, since their principal values run from −2.12 to −0.57 for Te."]}, "run_times": {"this_property": ["r²SCAN+rVV10 finite-difference Γ-point phonons with their ground state (7 atoms, 5×5×5 k-mesh): 43 s on 16 vCPUs (AMD EPYC).", "r²SCAN DFPT permittivity and Born charges with their ground state (7 atoms, 5×5×5 k-mesh, further k-points of its own for the field's response): 94 s on 4 vCPUs (AMD EPYC 9R45).", "Together these used 18 vCPU-minutes."]}}